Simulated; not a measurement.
{"formula": "Co4RhIr3", "space_group": "C2/m", "property": "magnetic ground state among collinear orders", "method": {"name": "r²SCAN", "program": "dft", "known_error": "On metals of V to Ni other than oxides and halides in our tests, it told rightly whether a magnet has a net moment or is an antiferromagnet in 82 of 96, made strong magnets' net moments 14% too large on average, and gave moments to 13 of 22 that have no magnetic order. Its competing phases and elements may have used any of our builds. Put on one zero, their energies agreed within 0.13 meV per atom in nine of ten, but about one magnetic run in fifty ended in another state."}, "notes": ["The moments are spins alone, and a site's is that within a sphere whose radius is about 0.4 of its atom's shortest bond.", "A label such as Co1 counts that element's sites, in the structure's order.", "The values with spin–orbit coupling rest on a further run, with no atom moved and the spins started along c. All the others leave it out.", "r²SCAN puts the magnetic metals Cr, Fe and Co too low in energy beside many of their compounds, so one that has been made can seem unstable, most of all where that element is among its competing phases.", "Plain r²SCAN's moments in the antiferromagnetic metals that we tested were about right where the measured ones are large, but 1 to 2 μB too high where those are about 2 μB or less. Plain r²SCAN also gives moments, small or large, to many metals that have no magnetic order."], "caution": "Some of these results are doubtful; see the notes after them.", "values": {"magnetic_order": "antiferromagnetic", "kind_of_order_is_decided_in_this_method": false, "net_moment_μB_per_formula_unit": 0.0, "site_moments_μB": {"Co1": [2.0, -2.0], "Co2": [2.04, -2.04], "Ir2": [0.52, -0.52]}, "with_spin_orbit": {"sizes_of_spin_moments_μB": {"Co": 2.01, "Ir": {"from": 0.0, "to": 0.48}}}, "without_it_on_the_same_k_points": {"sizes_of_spin_moments_μB": {"Co": 2.02, "Ir": {"from": 0.0, "to": 0.52}}}, "list_of_orders": [{"order": "parallel spins", "energy_meV_per_magnetic_atom": 0}, {"order": "the ground state's order (spins opposed in none of the Co2–Co2 pairs at 2.49 Å, none of the Co1–Co2 pairs at 2.49 Å, none of the Co2–Co2 pairs at 2.76 Å and all of the Co1–Co1 pairs at 4.65 Å)", "energy_meV_per_magnetic_atom": 2.5}, {"order": "spins opposed in none of the Co2–Co2 pairs at 2.49 Å, none of the Co1–Co2 pairs at 2.49 Å, all of the Co2–Co2 pairs at 2.76 Å and none of the Co1–Co1 pairs at 4.65 Å", "energy_meV_per_magnetic_atom": 48}, {"order": "spins opposed in all of the Co2–Co2 pairs at 2.49 Å, none of the Co1–Co2 pairs at 2.49 Å, none of the Co2–Co2 pairs at 2.76 Å and all of the Co1–Co1 pairs at 4.65 Å", "energy_meV_per_magnetic_atom": 126}]}, "structure": {"cell": {"a": 16.957, "b": 2.648, "c": 4.532, "beta": 94.65}, "sites": [["Co", "4i", 0.1279, 0, 0.3729], ["Co", "4i", 0.2515, 0, 0.733], ["Rh", "2a", 0, 0, 0], ["Ir", "2d", 0, 0.5, 0.5], ["Ir", "4i", 0.3686, 0, 0.1271]], "relaxed_in": "r²SCAN", "starting_structure": "a calculated one from the Alexandria database"}, "ground_state": {"method": "r²SCAN", "program": "dft", "energy_above_hull_meV_per_atom": 76}, "notes_on_the_results": {"notes": ["By their coarse meshes of k-points, the list's energies can be several meV off.", "The magnetic order is undecided, since the lowest states are too close to rank with confidence. One of them has a net moment of 9.2 μB per formula unit, and the values are for another. Spins are parallel out to 4.56 Å, and opposed in all of the Co1–Co1 pairs at 4.58 Å and in none of the Co1–Co2 pairs at 4.58 Å. The spins form (100) layers 2.1 to 4.3 Å apart, three up and three down.", "This is the lowest state found from 28 collinear starts. The list's distances and energies, per Co, are from rougher runs with fewer k-points, on the structure relaxed from parallel spins. With the two compared states relaxed and with the full k-points, this state lies 0.5 meV per Co below parallel spins. The list leaves out further states, from +52 up."]}}